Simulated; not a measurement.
{"formula": "NbSe2Cl2", "space_group": "P-1", "property": "Seebeck coefficient against doping and temperature", "of": {"carriers": "holes"}, "method": {"name": "Boltzmann equation at a constant relaxation time, on r²SCAN's bands with spin–orbit coupling and without rVV10", "program": "The DFT code and BoltzTraP2 26.3.1", "known_error": "In our only tests with gaps over 1 eV in r²SCAN, on three oxides and TiCoSb, whose gaps reach 2.2 eV, it fell short of all 14 measured coefficients, typically by a third."}, "notes": ["BoltzTraP2 interpolated the bands from 527 k-points that symmetry leaves distinct, and misses further points near the edges by about 1 meV.", "Each mass is that of one parabolic band with as many holes and the same conductivity or Seebeck coefficient. Those are of the holes alone, and count the undoped crystal's own among them.", "The values without an axis are for grains of all orientations side by side. In so low a symmetry the axes are the conductivity's principal ones, which are found anew at each doping and temperature.", "While one sign of carrier conducts, the coefficient depends on how the relaxation time changes with energy, and not on its length. The second set of values has scattering in proportion to the density of states, which in doped crystals missed measurements by more, nearly always falling short, and sometimes had the wrong sign.", "The highest power factor is sought among the dopings of 10¹⁷ to 10²¹ per cm³ that give the coefficient the carriers' own sign, and leave the Fermi level within 0.5 eV of the gap.", "Doping only moves the Fermi level in the static crystal's bands, which is crude at 10²¹ per cm³. Phonon drag and polarons are left out, and whether the crystal can be so doped or so heated isn't calculated.", "The remaining notes are on the crystal's structure and ground state.", "The gap in r²SCAN+rVV10 is typically 20 to 30% too narrow, by our tests."], "caution": "Some of these results are doubtful; see the notes after them.", "structure": {"cell": {"a": 6.346, "b": 6.54, "c": 7.294, "alpha": 66.94, "beta": 68.6, "gamma": 60.99}, "sites": [["Nb", "2i", 0.128, 0.2427, -0.0001], ["Se", "2i", 0.0837, 0.6048, 0.6672], ["Se", "2i", 0.2684, 0.4539, 0.1455], ["Cl", "2i", 0.1594, 0.9871, 0.7836], ["Cl", "2i", 0.4229, 0.8534, 0.2175]], "relaxed_in": "r²SCAN+rVV10", "starting_structure": "a measured one from the Crystallography Open Database"}, "values": {"net_doping_per_cm3": [1e+18, 1e+19, 1e+20, 1e+21], "seebeck_coefficient_microvolt_per_K": {"300 K": [666, 468, 271, 91], "600 K": [727, 529, 331, 133], "900 K": [300, 543, 353, 150]}, "seebeck_coefficient_with_scattering_by_density_of_states_microvolt_per_K": {"300 K": [628, 430, 234, 59], "600 K": [694, 495, 297, 103], "900 K": [241, 518, 329, 130]}, "seebeck_coefficient_by_axis_microvolt_per_K": {"best conducting": {"300 K": [664, 465, 269, 91], "600 K": [726, 528, 330, 132], "900 K": [647, 549, 352, 149]}, "second": {"300 K": [683, 484, 287, 101], "600 K": [739, 540, 342, 143], "900 K": [-559, 559, 363, 161]}, "third": {"300 K": [654, 456, 257, 68], "600 K": [710, 512, 314, 115], "900 K": [594, 442, 339, 136]}}, "conductivity_over_relaxation_time_1e18_per_ohm_m_s": {"300 K": [0.011, 0.11, 1.1, 9.3], "600 K": [0.0085, 0.085, 0.84, 7.2], "900 K": [0.011, 0.066, 0.64, 5.6]}, "conductivity_over_relaxation_time_by_axis_1e18_per_ohm_m_s": {"best conducting": {"300 K": [0.024, 0.24, 2.4, 20], "600 K": [0.019, 0.19, 1.8, 16], "900 K": [0.019, 0.14, 1.4, 12]}, "second": {"300 K": [0.0055, 0.055, 0.55, 5.6], "600 K": [0.0048, 0.048, 0.48, 4.4], "900 K": [0.0093, 0.039, 0.39, 3.5]}, "third": {"300 K": [0.0028, 0.028, 0.27, 2.0], "600 K": [0.0019, 0.019, 0.19, 1.5], "900 K": [0.0052, 0.015, 0.14, 1.1]}}, "undoped_seebeck_coefficient_microvolt_per_K": {"600 K": -322, "900 K": -260}, "undoped_seebeck_coefficient_with_scattering_by_density_of_states_microvolt_per_K": {"600 K": -369, "900 K": -306}, "undoped_seebeck_coefficient_by_axis_microvolt_per_K": {"best conducting": {"600 K": -1035, "900 K": -738}, "second": {"600 K": 695, "900 K": 440}, "third": {"600 K": 368, "900 K": 297}}, "undoped_conductivity_over_relaxation_time_1e18_per_ohm_m_s": {"600 K": 0.00016, "900 K": 0.01}, "undoped_conductivity_over_relaxation_time_by_axis_1e18_per_ohm_m_s": {"best conducting": {"600 K": 0.00027, "900 K": 0.018}, "second": {"600 K": 0.00016, "900 K": 0.0098}, "third": {"600 K": 4.8e-05, "900 K": 0.0031}}, "undoped_carriers_of_each_sign_per_cm3": {"600 K": 6700000000000000.0, "900 K": 5.3e+17}, "fermi_level_below_the_valence_band_top_eV": {"300 K": [-0.14, -0.08, -0.02, 0.07], "600 K": [-0.34, -0.22, -0.1, 0.05], "900 K": [-0.53, -0.37, -0.19, 0.01]}, "conductivity_mass_in_electron_masses": {"300 K": [2.6, 2.6, 2.7, 3.0], "600 K": [3.3, 3.3, 3.4, 3.9], "900 K": [4.3, 4.3, 4.4, 5.0]}, "seebeck_mass_in_electron_masses": {"300 K": [3.8, 3.8, 3.7, 3.2], "600 K": [3.1, 3.1, 3.0, 2.6], "900 K": [2.4, 2.4, 2.4, 2.0]}, "highest_power_factor_over_relaxation_time_1e10_W_per_m_K2_s": {"300 K": 10, "600 K": 15, "900 K": 14}, "doping_at_that_power_factor_per_cm3": {"300 K": 4e+20, "600 K": 5e+20, "900 K": 6e+20}, "seebeck_coefficient_at_that_power_factor_microvolt_per_K": {"300 K": 165, "600 K": 189, "900 K": 196}, "gap_of_these_bands_eV": 1.18}, "ground_state": {"method": "r²SCAN+rVV10", "program": "dft", "energy_above_hull_meV_per_atom": 0, "magnetic_order": "none"}, "notes_on_the_results": {"notes": ["The undoped crystal's own electrons and holes change the coefficient by 10 μV/K or more up to 10¹⁸ per cm³ at 900 K, and the second set's often at heavier doping and lower temperature too. Those values hang on the gap, and on giving electrons and holes the same relaxation time. r²SCAN usually makes a gap too narrow. HSE06 gives these bands a gap of 1.87 eV.", "The bands have a gap of 1.18 eV, against a gap of 1.18 eV without spin–orbit coupling.", "Within 0.3 eV of their top, the valence bands have maxima at the zone-boundary point k = (0, 0.5, 0.5) (one valley). Here k is in the reciprocal axes of the conventional cell. Valleys with a barrier of under 15 meV between them count as one.", "The undoped values hang on the gap, and the coefficient above all on the assumption that electrons and holes have the same relaxation time. At 600 K they hold only for a perfect crystal, since a real one's defects can outnumber so few carriers. At 600 K the coefficient can be tens of μV/K off, since the sums count no state over 18 kT from the Fermi level. At 300 K the gap is too wide for the sums to give them."]}, "run_times": {"this_property": ["r²SCAN single point, 2 runs (10 atoms): 7 s (48 k-points) and 22 s (180 k-points) on 4 vCPUs.", "r²SCAN single point with band energies, 3 runs (10 atoms, 48 k-points): from 19 s (bands at 30 k-points) to 38 s (bands at 190 k-points) on 4 vCPUs (Intel Xeon), summing to 80 s.", "r²SCAN+SOC single point with band energies (10 atoms, 48 k-points, bands at 92 k-points): 47 s on 4 vCPUs (AMD EPYC 9R45).", "r²SCAN+SOC single point with band energies (10 atoms, 48 k-points, bands at 300 k-points): 4 s on one H100 GPU.", "r²SCAN+SOC single point with band energies (10 atoms, 48 k-points, bands at 175 k-points): 53 s on 16 vCPUs (Intel Xeon).", "BoltzTraP2, band interpolation and Boltzmann transport (10 atoms, 6 bands, 527 irreducible k-points): 13 s on 4 vCPUs (AMD EPYC).", "BoltzTraP2, band interpolation and search for valleys (10 atoms, 6 bands, 527 irreducible k-points): 5 s on 4 vCPUs (AMD EPYC).", "Together these used 26 vCPU-minutes and 4 s of an H100."]}}